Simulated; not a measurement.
{"material": "amorphous SiO₂/largely crystalline HfO₂ with an oxide layer of Ba", "family": "dipole layers between amorphous silica and largely crystalline hafnia", "design": {"dopant": "Ba", "codopant": null, "share": 50}, "added_cations_1e14_per_cm2": {"Ba": 7.26}, "method": "Learned potentials made this structure. NEP89 quenched the two films, and PET-MAD relaxed them, and then, with every mass set to 25 u, melted the middle of the stack at 5000 K, held it at 3200 K for 4.5 ps, cooled it to 1400 K in 9 ps and then to 100 K, and relaxed it. r²SCAN at 500 eV (PAW, Γ point, dipole correction) then relaxed it for up to 12 steps, towards 0.12 eV/Å. Atoms tagged 0 stayed where the potentials put them, and those tagged 2 moved as one body. The undoped stacks' and crystalline oxides' values were calculated beforehand in the DFT code, with the same PAW files. A threshold shift is the vacuum step of a blank, which is the same stack with a layer of HfO₂, less this stack's.", "check_against_measurements": "This method missed its check: for six elements, differences between mean shifts were 0.32 V off, where 0.25 was allowed and predicting no change gives 0.44. That supports a large change's direction, and not its size. The other quantities are unchecked. No measured shift was compared for Ba.", "limits": "There is no silicon channel, gate metal or fixed charge, and the layer was put at the interface by hand. The potentials have no explicit long-range electrostatics. PET-MAD's energies favour large dipoles more than r²SCAN's do, so it probably exaggerates differences between layers. The slab's free faces can set its gap. The melt's height is fixed by an assumed volume for each oxide, which the added thickness mostly repeats.", "note": "This is one small glass. Its step scatters from glass to glass by 0.6 to 1.2 V, depending on the layer, so only the mean of many is a prediction. A state's shares are as the DFT code divides it among the atoms, and another division would give other shares.", "zero_of_the_shifts": "The blank only adds HfO₂ to HfO₂, which should shift nothing, yet its vacuum step lies 0.26 ± 0.05 V from that of the stack with no layer, for an unknown cause. So the zero of these shifts is unsure by about that much, and those from the blank were mostly more negative than the measured ones.", "threshold_shift_of_all_cells_V": {"mean": -1.329, "standard_error": 0.079, "cells": 126, "mean_from_the_stack_with_no_layer": -1.066}, "r2SCAN": {"vacuum_step_hafnia_less_silica_eV": -1.17, "slab_gap_eV": 3.239, "highest_filled_state_shares": {"Si": 0.0, "O": 0.89, "Hf": 0.0, "Ba": 0.11}, "lowest_empty_state_shares": {"Si": 0.0, "O": 0.4, "Hf": 0.6, "Ba": 0.0}, "threshold_shift_V": -0.683, "largest_force_left_eV_per_angstrom": 0.1, "dopants": {"Ba": {"effective_coordination_number": 5.75, "oxygen_bond_angstrom": 2.742, "share_of_its_oxygens_on_Si": 0.45, "share_of_its_oxygens_on_Hf": 0.52}}, "Si_O_Si_bridges": 45, "oxygens_on_one_Si": 6, "O_O_bonds": 0}, "structure_from_the_learned_potentials": {"cell_angstrom": [10.5, 10.5, 30.0], "elements": "Si Si Si O O O O O Si O O O O O O O O O Si O Si O O O Si O O O O O Si O Si O O Si Si O Si Si Si O O O Si O O O Si O O Si O Si Si O O O O O O O O Si O O O Si Si O Si Si Hf O O Hf Hf O Hf O O O O O O Hf O Hf O Hf Hf O O Hf Hf O O O O Hf O O Hf O O O O Hf Hf Hf O Hf O O O O O Hf O O O O O Hf O Hf Hf O Hf O O O Hf O Hf O O O O O Hf O O O Ba O O O Ba O O Ba Ba Ba O Ba O Ba Ba O", "tags": "1010001100100101101101001010101101011000111101100110110100011001010110001221222122211212222212121222111211211122111121211121212211112222212111211111111111111111", "positions_angstrom": [[4.13, 9.307, 12.881], [5.356, 6.507, 6.072], [5.468, 1.709, 9.42], [4.18, 5.397, 5.911], [1.628, 4.806, 5.839], [1.114, 8.47, 8.006], [4.684, 2.548, 10.538], [5.16, 3.868, 12.784], [8.049, 5.33, 6.283], [6.78, 2.412, 8.736], [9.848, 1.822, 13.277], [6.089, 2.103, 6.22], [2.906, 4.525, 8.135], [4.332, 5.075, 10.346], [0.042, 10.028, 6.207], [8.65, 3.216, 11.539], [4.938, 7.909, 12.571], [6.75, 5.894, 5.478], [3.078, 5.569, 9.411], [5.245, 0.028, 12.687], [1.043, 8.726, 6.414], [7.138, 8.993, 11.633], [2.514, 9.02, 5.854], [9.442, 9.755, 8.54], [0.475, 1.667, 9.725], [4.476, 9.098, 7.758], [5.534, 7.827, 10.005], [7.927, 3.803, 6.792], [0.934, 10.383, 12.725], [8.487, 1.21, 6.989], [9.808, 4.116, 10.84], [0.406, 3.243, 10.018], [0.017, 8.71, 9.164], [1.509, 1.4, 14.88], [3.513, 2.834, 6.198], [1.754, 5.157, 12.056], [8.989, 1.677, 11.919], [0.571, 7.324, 5.753], [4.574, 1.642, 6.571], [4.758, 7.742, 8.592], [4.295, 3.852, 11.457], [9.723, 1.047, 10.616], [6.032, 0.38, 10.158], [2.698, 3.791, 11.953], [0.358, 5.767, 6.192], [0.093, 4.872, 12.032], [1.782, 0.949, 10.361], [5.62, 6.753, 7.654], [9.351, 6.058, 8.718], [3.11, 9.52, 11.624], [8.959, 4.982, 9.813], [4.083, 9.208, 6.177], [1.879, 5.768, 10.502], [0.354, 0.734, 14.02], [9.804, 0.37, 7.411], [9.656, 7.402, 9.548], [4.896, 7.964, 5.452], [0.142, 5.61, 7.813], [4.504, 1.344, 8.176], [7.612, 0.951, 12.27], [3.582, 9.384, 14.365], [0.369, 1.413, 8.116], [4.37, 0.25, 5.753], [6.193, 7.613, 11.501], [9.456, 5.36, 5.457], [0.727, 9.066, 10.554], [3.315, 7.041, 8.758], [1.667, 10.136, 11.328], [6.493, 10.471, 11.642], [8.207, 6.273, 7.604], [3.06, 4.377, 6.512], [7.349, 2.369, 7.2], [2.936, 7.297, 18.877], [9.921, 5.218, 24.491], [6.424, 8.025, 24.547], [8.129, 0.126, 20.366], [1.175, 9.176, 24.116], [9.923, 10.468, 24.492], [8.172, 3.926, 24.12], [6.681, 9.337, 19.955], [1.173, 7.706, 22.725], [1.171, 5.182, 22.533], [2.922, 5.219, 24.487], [8.455, 1.108, 18.669], [8.599, 3.954, 18.614], [2.923, 1.343, 23.017], [3.326, 3.154, 16.986], [8.175, 9.175, 24.12], [6.42, 2.776, 24.548], [6.422, 1.339, 23.022], [1.172, 3.926, 24.115], [8.17, 2.455, 22.734], [6.392, 6.427, 20.909], [2.924, 6.593, 23.017], [8.172, 5.032, 20.315], [4.681, 10.432, 22.534], [6.513, 8.093, 17.252], [2.924, 8.029, 24.542], [4.678, 5.183, 22.535], [4.673, 3.926, 24.117], [1.111, 1.057, 18.71], [3.144, 3.755, 20.147], [1.051, 10.38, 20.363], [8.174, 7.706, 22.731], [4.461, 1.21, 18.756], [9.683, 9.242, 20.24], [8.172, 5.179, 22.537], [10.067, 7.602, 19.141], [6.202, 7.605, 19.088], [2.783, 2.397, 18.644], [4.675, 7.707, 22.729], [9.921, 1.34, 23.02], [10.002, 10.158, 14.856], [9.501, 5.851, 15.195], [2.841, 7.312, 16.932], [1.492, 8.762, 19.243], [8.172, 10.43, 22.537], [8.179, 6.828, 16.314], [6.422, 5.216, 24.494], [2.0, 5.965, 13.393], [2.874, 6.284, 20.841], [1.021, 3.617, 18.727], [1.171, 10.432, 22.533], [9.87, 2.549, 19.188], [9.926, 8.028, 24.543], [4.805, 0.038, 20.287], [4.676, 9.176, 24.118], [1.171, 2.455, 22.726], [1.175, 4.917, 20.388], [6.761, 5.423, 16.099], [6.42, 1.149, 20.936], [9.986, 6.337, 20.851], [6.424, 6.59, 23.021], [4.673, 2.457, 22.728], [9.922, 6.591, 23.019], [6.423, 10.466, 24.496], [2.924, 10.469, 24.486], [6.413, 3.962, 20.224], [2.921, 2.779, 24.541], [4.715, 6.111, 18.826], [4.763, 4.969, 20.506], [2.879, 0.739, 20.841], [9.923, 2.778, 24.545], [9.969, 1.202, 20.872], [6.23, 3.272, 17.55], [4.309, 8.706, 19.464], [9.912, 3.828, 20.763], [8.138, 6.657, 18.956], [4.918, 7.089, 15.242], [7.671, 7.992, 14.847], [9.746, 8.025, 17.258], [1.515, 9.571, 16.403], [7.452, 4.077, 13.965], [7.683, 10.376, 16.025], [6.474, 2.06, 15.411], [9.343, 7.573, 13.022], [1.108, 6.213, 18.825], [1.294, 5.179, 15.949], [4.087, 2.015, 14.486], [7.102, 6.427, 11.977]]}, "structure_after_r2SCAN": {"cell_angstrom": [10.5, 10.5, 30.0], "elements": "Si Si Si O O O O O Si O O O O O O O O O Si O Si O O O Si O O O O O Si O Si O O Si Si O Si Si Si O O O Si O O O Si O O Si O Si Si O O O O O O O O Si O O O Si Si O Si Si Hf O O Hf Hf O Hf O O O O O O Hf O Hf O Hf Hf O O Hf Hf O O O O Hf O O Hf O O O O Hf Hf Hf O Hf O O O O O Hf O O O O O Hf O Hf Hf O Hf O O O Hf O Hf O O O O O Hf O O O Ba O O O Ba O O Ba Ba Ba O Ba O Ba Ba O", "tags": "1010001100100101101101001010101101011000111101100110110100011001010110001221222122211212222212121222111211211122111121211121212211112222212111211111111111111111", "positions_angstrom": [[4.153, 9.136, 12.72], [5.356, 6.507, 6.072], [5.489, 1.674, 9.411], [4.18, 5.397, 5.911], [1.628, 4.806, 5.839], [1.114, 8.47, 8.006], [4.763, 2.499, 10.584], [5.019, 3.937, 12.804], [8.049, 5.33, 6.283], [6.78, 2.412, 8.736], [9.814, 1.732, 13.207], [6.089, 2.103, 6.22], [2.906, 4.525, 8.135], [4.322, 5.046, 10.318], [0.042, 10.028, 6.207], [8.671, 3.112, 11.404], [4.983, 7.748, 12.452], [6.75, 5.894, 5.478], [3.073, 5.566, 9.396], [5.27, -0.138, 12.572], [1.043, 8.726, 6.414], [7.201, 8.884, 11.555], [2.514, 9.02, 5.854], [9.442, 9.755, 8.54], [0.579, 1.642, 9.692], [4.476, 9.098, 7.758], [5.568, 7.834, 9.958], [7.927, 3.803, 6.792], [1.37, 10.744, 12.594], [8.487, 1.21, 6.989], [9.836, 4.049, 10.78], [0.471, 3.213, 9.984], [0.017, 8.71, 9.164], [1.254, 1.254, 15.002], [3.513, 2.834, 6.198], [1.756, 5.065, 11.987], [9.013, 1.587, 11.817], [0.571, 7.324, 5.753], [4.574, 1.642, 6.571], [4.758, 7.742, 8.592], [4.267, 3.823, 11.419], [9.864, 0.975, 10.594], [6.047, 0.301, 10.069], [2.65, 3.68, 11.815], [0.358, 5.767, 6.192], [0.101, 4.779, 12.002], [1.935, 0.888, 10.144], [5.62, 6.753, 7.654], [9.351, 6.058, 8.718], [3.188, 9.35, 11.412], [8.992, 4.949, 9.785], [4.083, 9.208, 6.177], [1.861, 5.749, 10.473], [0.365, 0.621, 13.844], [9.804, 0.37, 7.411], [9.666, 7.396, 9.557], [4.896, 7.964, 5.452], [0.142, 5.61, 7.813], [4.504, 1.344, 8.176], [7.626, 0.864, 12.129], [3.511, 9.205, 14.159], [0.369, 1.413, 8.116], [4.37, 0.25, 5.753], [6.258, 7.5, 11.404], [9.456, 5.36, 5.457], [0.716, 9.1, 10.569], [3.315, 7.041, 8.758], [1.813, 10.137, 11.188], [6.523, 10.347, 11.535], [8.207, 6.273, 7.604], [3.06, 4.377, 6.512], [7.349, 2.369, 7.2], [2.723, 7.038, 18.476], [9.689, 4.975, 24.019], [6.192, 7.782, 24.074], [7.891, -0.108, 19.893], [0.942, 8.933, 23.643], [9.691, 10.225, 24.02], [7.94, 3.682, 23.648], [6.451, 9.108, 19.485], [0.941, 7.463, 22.253], [0.939, 4.939, 22.061], [2.69, 4.975, 24.015], [8.226, 0.873, 18.191], [8.396, 3.728, 18.152], [2.691, 1.099, 22.545], [3.203, 2.994, 16.644], [7.943, 8.932, 23.648], [6.188, 2.532, 24.075], [6.19, 1.096, 22.55], [0.94, 3.683, 23.643], [7.938, 2.211, 22.261], [6.167, 6.186, 20.442], [2.692, 6.349, 22.545], [7.956, 4.798, 19.849], [4.449, 10.188, 22.062], [6.295, 7.871, 16.812], [2.692, 7.785, 24.07], [4.446, 4.939, 22.063], [4.441, 3.683, 23.645], [0.879, 0.798, 18.263], [2.916, 3.504, 19.713], [0.812, 10.146, 19.908], [7.941, 7.462, 22.259], [4.223, 0.918, 18.275], [9.451, 9.021, 19.786], [7.94, 4.936, 22.065], [9.852, 7.379, 18.71], [5.968, 7.374, 18.626], [2.569, 2.14, 18.219], [4.443, 7.463, 22.257], [9.688, 1.097, 22.548], [10.037, 9.804, 14.258], [9.294, 5.52, 14.95], [2.606, 7.011, 16.547], [1.274, 8.502, 18.844], [7.94, 10.187, 22.065], [7.952, 6.559, 15.986], [6.19, 4.973, 24.022], [2.072, 5.838, 13.328], [2.647, 6.026, 20.39], [0.81, 3.363, 18.256], [0.939, 10.188, 22.061], [9.651, 2.302, 18.717], [9.694, 7.784, 24.071], [4.579, -0.216, 19.829], [4.444, 8.933, 23.646], [0.938, 2.212, 22.254], [0.95, 4.657, 19.935], [6.54, 5.149, 15.805], [6.184, 0.916, 20.457], [9.746, 6.093, 20.398], [6.192, 6.346, 22.549], [4.441, 2.213, 22.256], [9.69, 6.348, 22.547], [6.191, 10.223, 24.024], [2.692, 10.225, 24.014], [6.204, 3.72, 19.797], [2.689, 2.535, 24.069], [4.492, 5.868, 18.377], [4.552, 4.719, 20.042], [2.65, 0.525, 20.368], [9.691, 2.534, 24.072], [9.729, 0.975, 20.404], [6.052, 2.9, 17.206], [4.084, 8.46, 19.015], [9.692, 3.578, 20.299], [7.923, 6.424, 18.491], [4.585, 6.568, 14.845], [7.565, 7.707, 14.482], [9.535, 7.837, 16.846], [1.378, 9.268, 16.081], [7.388, 3.837, 13.775], [7.555, 10.065, 15.535], [6.301, 1.758, 15.053], [9.367, 7.349, 12.832], [0.872, 5.959, 18.39], [1.073, 4.83, 15.774], [3.898, 1.771, 14.249], [7.15, 6.267, 11.744]]}, "run_times": ["melt and quench of 2 cells with the learned potential PET-MAD, 64 runs (160 atoms): 2,282 to 7,462 s each on 4 vCPUs (AMD EPYC, Intel Xeon).", "r²SCAN relaxation, 126 runs (160 atoms): 100 to 864 s each on 16 vCPUs (AMD EPYC, Intel Xeon).", "HSE06 single point, 4 runs (160 atoms): 441 to 710 s each on 16 vCPUs (AMD EPYC, Intel Xeon)."]}